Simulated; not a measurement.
{"formula": "Mg2CdPuO6", "space_group": "R3", "property": "effective masses", "method": {"name": "r²SCAN without spin–orbit coupling or phonons, as the bare bands' conductivity masses, averaged over each edge's carriers at 300 K", "program": "The DFT code and BoltzTraP2 26.3.1"}, "notes": ["A carrier's mass is the harmonic mean over directions.", "The distance to the next band is the least at one k-point, among the states within 0.1 eV of the edge.", "A density-of-states mass is that of one band with both spins which would hold as many carriers.", "The moments are held in their order, which a real crystal may have lost at 300 K. Another order, even of nearly the same energy, can halve or double a heavy mass.", "Values are capped at 50 mₑ. A heavier mass is only rough, and the interpolation's noise can make it far too light.", "In reality an actinide's 5f bands are much changed by spin–orbit coupling and by correlation, which are left out, so the figures for any edge that is made of them are only a rough guide.", "Coordinates of k are in the reciprocal axes of the conventional cell.", "The remaining notes are on the crystal's structure and ground state.", "A partly filled 5f shell has several states in r²SCAN, and a calculation can end in one that is up to 0.1 eV per atom above the lowest, with another gap and another ranking of the magnetic orders.", "r²SCAN puts the filled 5f levels of plutonium too high and the empty ones too low, so the real gap may be much wider than r²SCAN's, as it was by 1.5 to 2 eV in our tests of three dioxides.", "With spin–orbit coupling a gap in r²SCAN is usually too narrow, so it needn't be nearer the real one than the gap without.", "r²SCAN can choose the wrong magnetic order, or give one to a crystal that really has none."], "caution": "Some of these results are doubtful; see the notes after them.", "structure": {"cell": {"a": 5.387, "c": 14.547}, "sites": [["Mg", "3a", 0, 0, 0], ["Mg", "3a", 0, 0, 0.4866], ["Cd", "3a", 0, 0, 0.2077], ["Pu", "3a", 0, 0, 0.6928], ["O", "9b", 0.0162, 0.3496, 0.7598], ["O", "9b", 0.0285, 0.6343, 0.2667]], "relaxed_in": "r²SCAN", "starting_structure": "a calculated one from the Alexandria database"}, "values": {"electron_mass_mₑ": 19, "electron_masses_by_direction_mₑ": {"in the ab plane": "over 50", "along c": 8.1}, "electron_density_of_states_mass_mₑ": 27, "effective_density_of_conduction_states_at_300_K_per_cm3": 3.6e+21, "conduction_bottom_at": "near k = (0.53, −0.38, 0.91)", "distance_to_the_next_conduction_band_of_its_spin_eV": 0.0, "distance_to_the_conduction_bottom_of_the_other_spin_eV": 0.64, "hole_mass_mₑ": 4.9, "hole_masses_by_direction_mₑ": {"in the ab plane": 3.8, "along c": 12}, "hole_density_of_states_mass_mₑ": 10, "effective_density_of_valence_states_at_300_K_per_cm3": 8.1e+20, "valence_top_at": "near k = (0.38, 0.23, 0.52)", "distance_to_the_next_valence_band_of_its_spin_eV": 0.71, "distance_to_the_valence_top_of_the_other_spin_eV": 0.94}, "ground_state": {"method": "r²SCAN", "program": "dft", "energy_above_hull_meV_per_atom": 50, "magnetic_order": "ferromagnetic"}, "notes_on_the_results": {"notes": ["Spin–orbit coupling, which is left out, takes much of r²SCAN's gap, so the real masses may be far from these, and even several times lighter.", "Electrons, whose edge lies at a point near k = (0.53, −0.38, 0.91): 61 mₑ in the ab plane and 8.08 along c, with a harmonic mean of 19.1. Their density-of-states mass, that of one band with both spins which would hold as many carriers as all their valleys do, is 27.2 mₑ. At the edge's own wavevector, the next band of its spin lies 0.12 eV higher. Among the states within 0.1 eV of the edge, that vertical distance falls to zero. The other spin's edge lies about 0.64 eV higher.", "HSE06 puts the conduction bottom at zone-boundary point k = (0.5, 0, 0.5), so the electrons' masses may differ from these.", "HSE06 puts the valence top at zone-boundary point k = (0.5, 0, 0.5), so the holes' masses may differ from these.", "The gap of these bands, 0.83 eV, is well under HSE06's, 2.58, so their edges may be other states than the real ones, or have other shapes.", "The remaining notes are on the crystal's structure and ground state.", "The ground state's moments on plutonium are the spins alone, without the orbital moments that spin–orbit coupling brings. The real moments on plutonium, and their order, may be quite different, or they may vanish."], "on_the_method": {"known_error": "We have no test on magnets or on bands as narrow as its electrons' and holes', whose masses depend strongly on the functional, and whose real carriers often hop as small polarons."}}, "run_times": {"this_property": ["r²SCAN single point with band energies, 6 runs (10 atoms, 392 k-points, spin-polarised): from 13 s (bands at 79 k-points) to 68 s (bands at 320 k-points) on 16 vCPUs, summing to 4.2 min.", "BoltzTraP2, band interpolation and Boltzmann transport (10 atoms, 4 bands, 413 irreducible k-points): 7 s on 4 vCPUs (Intel Xeon).", "Together these used 67 vCPU-minutes."]}}